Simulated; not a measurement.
{"step": "CH3NC(CH3)NCH2* → CH3NC(CH3)N* + CH2*", "face": "ScSi(010)", "about": "Part of a network of reactions for the thermal atomic layer deposition of ScSi on itself. The slab was cut from the crystal at rev-vdW-DF2's lattice (a = 3.975, b = 9.870, c = 3.658 Å), and is 7.6 Å thick, with its lowest 50% of atoms held and Sc and Si outermost. In rev-vdW-DF2 it had the lowest surface energy of 26 endings of 9 low-index faces that aren't polar, each in its smallest cell, at chemical potentials midway between those of the film's equilibria with its two neighbouring solids. In rev-vdW-DF2's tests of this slab with Cl, CO and an adatom, a finer k-mesh than the energies' moved an energy of adsorption by up to 0.01 eV (0.6%), a wider cell (where the site was the same) by 0.007 eV (0.3%), and more held layers by 0.02 eV (1.1%), where the percentages are of those energies' mean size. Its low work function can bring the program's warning of density in the vacuum, but 7.5 Å more vacuum moved the energies of HN(CH₃)₂, CH₃ and Br by at most 0.001 eV (0.1% of their binding).", "method": "Plane-wave PAW DFT in our DFT code. rev-vdW-DF2 made the structures and vibrations, from starts that learned potentials proposed, and r²SCAN+rVV10, optB88-vdW and RPBE are single points on those structures. optB88-vdW is close kin to rev-vdW-DF2, so their agreement shows little, and RPBE has no dispersion, so it binds large fragments too weakly. A star marks what is adsorbed. Each fragment is alone in its cell on a clean face, where a film that grows is crowded and rough. Energies are electronic, with no zero-point energy unless they say so. The slab is Sc32Si32, with its lowest 32 atoms held, in a cell of 1.16 nm² by 25 Å, with a dipole correction. Its k-mesh is 2×2 shifted for structures and 3×3 for energies, which are extrapolated from a Gaussian smearing of 0.2 eV. Each energy had a search for lower electronic states. rev-vdW-DF2's also tested for a magnet, and the other methods have spin only where it found one. Wavenumbers are with the slab held still, so by the reduced mass the stretch of a bond to one of its atoms is too low, by up to about half where that atom is much the lighter. Reactants and products are each at their lowest found, and apart, from runs that aren't among those timed here. Free molecules and solids were relaxed in rev-vdW-DF2 too, in cells and meshes of their own, and each method has one cutoff for them and the slab. Atoms count as bonded within 1.22 times the sum of their covalent radii plus 0.1 Å, and hollows of different stacking aren't told apart.", "search": "The learned potential PET-MAD began 18 scans and 40 guesses with the bonds half made, and refined the lowest, which it also tried at 24 other places. Another learned potential climbed from 32 copies of the lowest tops. DFT tried 3 of the lowest paths, and a lower one may exist. Moves between sites and conformers are taken to be faster than the step. One calculator jumped between all these structures, which is the likely cause of any warning on its trajectory's energy.", "known_errors": ["Against 15 barriers of small molecules on Ru, Rh, Ir and NiAl, derived from measurements (three are those of functionals that match molecular beams, one of them RPBE), the mean absolute error was 0.41 eV (46% of the mean size) in rev-vdW-DF2, 0.50 (55%) in r²SCAN+rVV10, 0.35 (39%) in optB88-vdW and 0.16 (18%) in RPBE. On average rev-vdW-DF2 put the 7 from the gas 0.56 eV (77%) too low, the 5 splittings on the surface 0.29 eV (31%) too low and the 3 recombinations 0.28 eV (22%) too high. In rev-vdW-DF2, 29 differences between them of over 0.2 eV (0.87 on average) were 58% off, and 86% had the right sign. So rev-vdW-DF2 missed our pass mark (0.2 eV and 25%, with differences under 50% off and 85% right in sign). RPBE met it. Trends between faces are barely tested. No measured case had a halogen, a precursor or a large ligand, or was on Mo or a silicide.", "A random 162 steps were searched again on PET-MAD alone, about three times as hard and from another seed. In rev-vdW-DF2 its top was over 0.1 eV lower (about 14% of a typical barrier) in 24, and that much higher in 11. Only 10 of the lower ones were converged saddles that lead to the products, and those were at most 0.5 eV lower.", "As a test of the program alone, VASP made r²SCAN+rVV10 single points on the same structures for 1099 steps of smaller fragments without spin. Its barriers differed from our DFT code's by a mean 0.004 eV (0.6% of their mean size), and by at most 0.03."], "outcome": "The top is a saddle that was converged on DFT's forces, with a negative curvature along its mode. DFT relaxations from its two sides gave the structures before and after it. Those could stop at 0.05 eV/Å, so either may be a shelf and no true minimum.", "top_above_the_reactants_eV": {"rev-vdW-DF2": 1.3, "r²SCAN+rVV10": 1.41, "optB88-vdW": 1.22, "RPBE": 1.29, "range": "0.19 eV, 15% of their mean size (0.19 eV without RPBE)"}, "top_above_the_free_molecule_eV": {"rev-vdW-DF2": -2.01, "r²SCAN+rVV10": -2.11, "optB88-vdW": -2.22, "RPBE": -0.9, "range": "1.32 eV, 73% of their mean size (0.21 eV without RPBE)", "signs": "agree"}, "reaction_energy_eV": {"rev-vdW-DF2": -0.04, "r²SCAN+rVV10": -0.09, "optB88-vdW": -0.08, "RPBE": -0.13, "range": "0.09 eV, of values near zero (0.05 eV without RPBE)", "signs": "agree"}, "rates": {"about": "By transition-state theory, at kT/h over the highest in free energy of the top and the two sides, with no tunnelling, diffusion or count of equivalent paths. Where two fragments meet, a constant is per site, and is to be multiplied by both coverages. The adsorbate's atoms vibrate harmonically on a rigid slab, with imaginary modes and those under 50 cm⁻¹ raised to that, which understates the entropy of what is loosely bound.", "°C": [200, 300, 400], "forward": {"rev-vdW-DF2_zero_point_change_to_the_top_eV": -0.11, "rev-vdW-DF2_prefactor_over_the_top_at_300_°C_per_s": "2.2e+13", "log10_rate_constant_per_s": {"rev-vdW-DF2": [0.5, 2.9, 4.5], "r²SCAN+rVV10": [-0.6, 1.9, 3.7], "optB88-vdW": [1.4, 3.6, 5.1], "RPBE": [0.7, 3.0, 4.7], "range": [2.0, 1.7, 1.4], "range_without_RPBE": [2.0, 1.7, 1.4]}}, "backward": {"rev-vdW-DF2_zero_point_change_to_the_top_eV": 0.02, "rev-vdW-DF2_prefactor_over_the_top_at_300_°C_per_s": "1.5e+12", "log10_rate_constant_per_s": {"rev-vdW-DF2": [-2.4, 0.2, 1.9], "r²SCAN+rVV10": [-4.0, -1.1, 0.8], "optB88-vdW": [-1.9, 0.5, 2.3], "RPBE": [-3.1, -0.4, 1.4], "range": [2.1, 1.6, 1.5], "range_without_RPBE": [2.1, 1.6, 1.5]}}, "from_the_gas": {"about": "Of an ideal gas that is trapped at every collision, and then either leaves or takes this step, on 15 sites a nm².", "collisions_per_site_and_s_at_10_Pa": [8800.0, 8000.0, 7400.0], "log10_chance_per_collision": {"rev-vdW-DF2": [0.0, 0.0, 0.0], "r²SCAN+rVV10": [0.0, 0.0, 0.0], "optB88-vdW": [0.0, 0.0, 0.0], "RPBE": [0.0, 0.0, 0.0], "range": [0.0, 0.0, 0.0], "range_without_RPBE": [0.0, 0.0, 0.0]}}}, "in_rev-vdW-DF2": {"apart": {"CH3NC(CH3)NCH2*": "C to 2 Sc; N to 1 Sc (×2)", "CH2*": "C to 2 Sc and 1 Si", "CH3NC(CH3)N*": "N to 1 Sc; C to 1 Sc; N to 2 Sc"}, "along_the_path": {"before": {"eV_against_the_top_on_the_structures_mesh": -1.27, "parting_C1–N4_Å": 1.45, "bonded": "C to 2 Sc; N to 1 Sc (×2)"}, "top": {"eV_against_the_top_on_the_structures_mesh": 0.0, "parting_C1–N4_Å": 2.28, "bonded": "C to 2 Sc; N to 1 Sc (×2)"}, "after": {"eV_against_the_top_on_the_structures_mesh": -1.12, "parting_C1–N4_Å": 3.49, "bonded": "C to 2 Sc; N to 2 Sc and 1 Si; C to 1 Sc; N to 2 Sc"}}, "at_the_top": {"bonds_to_the_slab_Å": {"C1–Sc(s)": [2.25, 2.59], "N4–Sc(s)": [1.98], "N10–Sc(s)": [2.15]}, "own_bonds_Å": {"N4–C5": 1.32, "C5–C6": 1.51, "C5–N10": 1.35, "N10–C11": 1.46}, "bader_charge_e": -1.64, "bader_charges_e": {"C1": -0.58, "N4": -1.22, "C5": 1.03, "C6": 0.01, "N10": -1.19, "C11": 0.34}, "work_function_eV": {"clean": 2.93, "with_it": 3.08}, "d_band_centre_of_the_bonded_atoms_when_clean_eV": 1.38, "largest_move_of_a_slab_atom_Å": 0.35, "wavenumbers_cm-1": "314i 56 94 104 143 147 153 159 204 250 266 332 337 422 524 561 605 635 765 852 983 998 1068 1079 1123 1287 1322 1344 1394 1404 1419 1438 1443 1463 2887 2891 2931 2934 2980 2982 2988 3063", "structure_Å": "C1 0.00 0.00 1.96; H2 -0.39 0.86 2.54; H3 0.26 -0.81 2.67; N4 -2.20 -0.61 1.82; C5 -2.91 0.03 2.72; C6 -2.55 -0.06 4.19; H7 -3.39 -0.47 4.77; H8 -2.31 0.93 4.61; H9 -1.68 -0.72 4.31; N10 -3.96 0.78 2.32; C11 -4.83 1.38 3.33; H12 -4.29 2.09 3.98; H13 -5.63 1.94 2.81; H14 -5.31 0.63 3.97; Sc(s) 1.02 0.90 0.18; Sc(s) -1.30 -1.47 0.28; Sc(s) -4.22 0.96 0.19"}}, "notes": ["No barrier was sought between the gas and its adsorbed state."], "run_times": ["a search for a fragment's poses with the learned potential PET-MAD (78 atoms): 602 s on 16 vCPUs (AMD EPYC).", "a search for a step's saddles with the learned potential PET-MAD (78 atoms): 1,162 s on 16 vCPUs (Intel Xeon).", "rev-vdW-DF2 search for a saddle and its ends in our DFT code, with the learned potential PET-MAD choosing the steps (78 atoms): 696 s on 16 vCPUs (AMD EPYC).", "rev-vdW-DF2 relaxation of a slab in our DFT code (64 atoms): 66 s on 16 vCPUs (Intel Xeon).", "rev-vdW-DF2 single point on a slab in our DFT code, with a search for lower electronic states, 3 runs (64 to 78 atoms): 26 to 242 s each on 16 vCPUs (AMD EPYC, Intel Xeon).", "r²SCAN+rVV10 single point on a slab in our DFT code, with a search for lower electronic states, 2 runs (64 to 78 atoms): 99 to 269 s each on 16 vCPUs (AMD EPYC, Intel Xeon).", "optB88-vdW single point on a slab in our DFT code, with a search for lower electronic states, 2 runs (64 to 78 atoms): 34 to 83 s each on 16 vCPUs (AMD EPYC, Intel Xeon).", "RPBE single point on a slab in our DFT code, with a search for lower electronic states, 2 runs (64 to 78 atoms): 34 to 48 s each on 16 vCPUs (AMD EPYC, Intel Xeon).", "searches for saddles and their ends with a learned potential, and not DFT (78 atoms): 18 s on one shared H100.", "rev-vdW-DF2 force constants of an adsorbate by finite differences in our DFT code, 3 runs (78 atoms): 327 to 671 s each on 16 vCPUs (AMD EPYC, Intel Xeon)."]}